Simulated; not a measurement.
{"formula": "Zr10Si3Sb3", "space_group": "P-62m", "property": "plasma frequency and Fermi velocity", "method": {"name": "r²SCAN", "program": "The DFT code and BoltzTraP2 26.3.1", "known_error": "In our tests on 28 metals, its plasma frequencies missed the measured ones by 13% in the median and were mostly too high, most of all in the magnets Fe and FeSn, at 1.7 and 2.6 times the measured."}, "notes": ["BoltzTraP2 interpolated the bands from 144 irreducible k-points. The sums over the Fermi surface are at 300 K, without spin–orbit coupling. The plasma frequency is Drude's, unscreened. All electrons are taken to have one mean free path λ, which isn't calculated. Correlations that make electrons heavier are left out."], "values": {"plasma_frequency_eV": 2.58, "rms_fermi_velocity_1e5_m_per_s": 3.16, "resistivity_times_mean_free_path_1e-16_ohm_m2": 25.8, "lowest_plasma_frequency_eV": 1.59, "highest_plasma_frequency_eV": 3.86, "resistivity_times_mean_free_path_along_best_axis_1e-16_ohm_m2": 13.1, "resistivity_times_mean_free_path_along_worst_axis_1e-16_ohm_m2": 50.3}, "structure": {"cell": {"a": 8.252, "c": 5.665}, "sites": [["Zr", "3f", 0.2562, 0, 0], ["Zr", "3g", 0.7523, 0, 0.5], ["Zr", "4h", "1/3", "2/3", 0.2411], ["Si", "3f", 0.6171, 0, 0], ["Sb", "3g", 0.3944, 0, 0.5]], "relaxed_in": "r²SCAN", "starting_structure": "a calculated one, made by putting other elements into a structure from the Materials Project or the Crystallography Open Database and relaxing it with the learned potential PET-OMat"}, "ground_state": {"method": "r²SCAN", "program": "dft", "energy_above_hull_meV_per_atom": 83, "magnetic_order": "none"}, "notes_on_the_results": {"notes": ["The plasma frequency is 1.59 eV in the ab plane and 3.86 along c, with a root mean square of 2.58. On their own k-mesh, these sums have 0.53 states per eV and atom at the Fermi level.", "The resistivity times λ is 50.3 × 10⁻¹⁶ Ω m² in the ab plane and 13.1 along c, with a harmonic mean of 25.8."]}, "run_times": {"this_property": ["r²SCAN single point with band energies, 5 runs (16 atoms, 175 k-points): from 10 s (bands at 35 k-points) to 76 s (bands at 320 k-points) on 16 vCPUs, summing to 3.0 min.", "BoltzTraP2, band interpolation and Boltzmann transport, 3 runs (16 atoms): from 3 s (8 bands, 35 irreducible k-points) to 3 s (8 bands, 144 irreducible k-points) on 4 vCPUs (AMD EPYC), summing to 9 s.", "Together these used 49 vCPU-minutes."]}}